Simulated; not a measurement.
{"formula": "Ti4Ir5Al", "space_group": "P4/mmm", "property": "Bader charges", "method": {"name": "r²SCAN, with Bader's analysis of the density", "program": "our DFT code", "known_error": "In our tests on over 100 crystals, our DFT code's and VASP's mean charges of an element differed by 0.01 e in the median, and by about 0.3 e at most, in perchlorates, where our DFT code's match a calculation with all the electrons."}, "notes": ["Sites are numbered by element in the order of the structure's list, and are given only where an element's atoms differ by 0.05 e or more.", "A Bader charge is not an oxidation state: in a salt it's usually smaller, and in an alloy it also counts how the atoms share the space.", "Our own script averages the atoms' charges, and gives any maximum of the density on a bond between two like atoms of a non-metal or metalloid to those atoms.", "Electrons between the atoms, as in an electride, count as an atom's unless the density has a maximum there.", "The values leave out spin–orbit coupling."], "structure": {"cell": {"a": 3.167, "c": 14.658}, "sites": [["Ti", "2g", 0, 0, 0.0999], ["Ti", "2g", 0, 0, 0.3028], ["Ir", "1c", 0.5, 0.5, 0], ["Ir", "2h", 0.5, 0.5, 0.2007], ["Ir", "2h", 0.5, 0.5, 0.4019], ["Al", "1b", 0, 0, 0.5]], "relaxed_in": "r²SCAN", "starting_structure": "a calculated one from the Alexandria database"}, "values": {"mean_charges_e": {"Ti": 1.57, "Ir": -1.67, "Al": 2.1}, "charges_of_unlike_sites_e": {"Ir1": -1.55, "Ir2": -1.53, "Ir3": -1.88}, "mean_basin_volumes_Å3": {"Ti": 8.8, "Ir": 21.4, "Al": 5.1}}, "ground_state": {"method": "r²SCAN", "program": "our DFT code", "energy_above_hull_meV_per_atom": 110, "magnetic_order": "none"}, "run_times": {"this_property": ["Our DFT code, r²SCAN single point with Bader charges (10 atoms, 676 k-points): 50 s on 4 vCPUs (Intel Xeon)."]}}